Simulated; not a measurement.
{"formula": "MgCrO4", "space_group": "Cmcm", "property": "point defect", "of": {"defect": "Cr on Mg's site"}, "method": {"name": "HSE06 supercell at one k-point, with the atoms held where r²SCAN left them after a search in PBEsol, and corrected for its size", "program": "VASP 6.6.1, with our DFT code for the band gap and the permittivities, and pydefect 0.10.1 for the correction", "known_error": "This sort of defect wasn't checked systematically, but donors' levels deeper than 0.1 eV were 0.3 eV from measured ones on average, and anion vacancies' 0.5 eV."}, "notes": ["Charges from +4 to −2 were calculated, in a supercell of 96 atoms whose images lie 11.0 Å apart. There, at one mean-value k-point, away from Γ, VASP relaxed 40 defect structures with PBEsol, and then, with r²SCAN, the best at each charge that the defect held. A relaxation stops, often at its first step in the second functional, once it is predicted to gain under 4 meV more in the first or 8 meV in the second, and that gain is counted. One that runs out of steps may have up to 50 meV left. The size correction (after Kumagai and Oba) uses a static permittivity of 5.9 to 9.6 by axis.", "The remaining notes are on the crystal's structure and ground state.", "In a chromate or an alkali metal's vanadate, the gap in r²SCAN can be too wide, as four were by 15 to 23% in our tests."], "caution": "Some of these results are doubtful; see the notes after them.", "values": {"stable_charges": null, "transition_levels": null}, "structure": {"cell": {"a": 5.485, "b": 8.314, "c": 6.345}, "sites": [["Mg", "4a", 0, 0, 0], ["Cr", "4c", 0, 0.3587, 0.25], ["O", "8f", 0, 0.2467, 0.0438], ["O", "8g", 0.2479, 0.973, 0.25]], "relaxed_in": "r²SCAN", "starting_structure": "a calculated one from the Materials Project"}, "ground_state": {"method": "r²SCAN", "program": "our DFT code", "energy_above_hull_meV_per_atom": 0, "magnetic_order": "none"}, "notes_on_the_results": {"notes": ["VASP then ran HSE06 on five of the defect's structures and on the perfect cell, with the atoms held. Those are the states that were stable in r²SCAN or might become so, and the hybrid hasn't tested any other charge. The valence-band top is the perfect cell's highest level, moved by r²SCAN's step from its k-point to the true top, and the gap of 3.8 eV is HSE06's by our DFT code.", "Its levels in HSE06 aren't settled, since not every run finished soundly.", "Counting from the valence-band top, the study from r²SCAN's energies, in the same gap, has (+2/+1) at 0.55 eV; (+1/0) at 2.92 eV.", "These further numbers aren't settled. By HSE06's own states, at +3, +2, +1 and 0, (+2/+1) lies 0.21 eV above the valence-band top, and (+1/0) lies 0.60 eV below the conduction-band bottom."]}, "run_times": {"this_property": ["Our DFT code, r²SCAN single point (12 atoms, 60 k-points): 5 s on 4 vCPUs (AMD EPYC).", "Our DFT code, HSE06 single point with band energies (12 atoms, 84 k-points, bands at 1 k-point): 33 s on 16 vCPUs (AMD EPYC).", "Our DFT code, r²SCAN single point with band energies (12 atoms, 180 k-points, bands at 4 k-points): 7 s on 4 vCPUs (AMD EPYC).", "Our DFT code, r²SCAN DFPT Γ-point phonons, permittivity and Born charges with their ground state (12 atoms, 128 k-points, further k-points of its own for the field's response): 27 s on 16 vCPUs (AMD EPYC).", "pydefect, finite-size charge corrections, 38 runs: 2 to 3 s each on 4 vCPUs, summing to 82 s.", "Its runs, timed or not, include those on the perfect crystal, and the semilocal search for the defect's structures."]}}